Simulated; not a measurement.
{"formula": "Ti2Pd2Au3", "space_group": "C2/m", "property": "optical response and colour of a metal", "method": {"name": "r²SCAN", "program": "dft", "known_error": "In our tests on 21 metals, its reflectance near 633 nm missed the measured one by 4 percentage points in the median, but by 19 to 28 in copper, TiN and AuAl₂, and in an earlier test by 38 in VN."}, "notes": ["The spectrum is that of independent particles, without local fields or spin–orbit coupling. The free electrons' damping isn't calculated, but taken as 0.1 eV. The transitions between bands are smeared by 0.1 eV, and their lifetimes, which would smooth peaks and dips, are left out.", "A reflectance is a flat surface's at normal incidence, and the colour is that of its mirror reflection in daylight. They and ε are means over polarisations. The film is free-standing and has that mean ε, and the sunlight is AM1.5G. The sphere is far smaller than the wavelength, and a value for a range is a mean over photon energy. The dip is the lowest clear local minimum from 390 to 750 nm, and its place is only rough.", "r²SCAN puts the filled d bands of Au too high, so any transitions from them begin too low, in a true metal by some tenths of an eV.", "The lowest plasmon is taken as the first energy at which ε₁ rises through zero with an ε₂ under 2, or under 5 if that zero is sharp. The strongest peak of energy loss can lie far higher. Over 8 eV ε₁ often grazes zero, so the plasmon can be many eV wide, and another zero could have counted. Its energy hasn't been tested against measurement."], "structure": {"cell": {"a": 9.007, "b": 3.806, "c": 6.576, "beta": 96.77}, "sites": [["Ti", "4i", 0.4168, 0, 0.2686], ["Pd", "4i", 0.2847, 0, 0.8573], ["Au", "2a", 0, 0, 0], ["Au", "4i", 0.1381, 0, 0.431]], "relaxed_in": "r²SCAN", "starting_structure": "a calculated one from the Alexandria database"}, "values": {"unscreened_plasma_energy_of_free_electrons_eV": 2.54, "least_unscreened_plasma_energy_over_polarisations_eV": 2.0, "polarisation_of_plasmon_and_onset": "in the direction in which the crystal conducts best", "lowest_plasmon_eV": 11.02, "interband_onset_eV": null, "reflectance_percent": {"450 nm": 52, "550 nm": 55, "633 nm": 56, "650 nm": 56}, "permittivity_at_633_nm": {"ε1": 6.2, "ε2": 28}, "dip_in_reflectance": {"wavelength_nm": 400, "reflectance_percent": 47}, "interband_ε2": {"0.5 eV": 34, "0.75 eV": 28, "1 eV": 31, "1.25 eV": 29, "1.5 eV": 28, "2 eV": 26, "3 eV": 17, "5 eV": 8.0}, "colour_CIELAB": {"L*": 79, "a*": -1, "b*": 3, "C*": 3}, "sunlight_absorbed_by_an_opaque_piece_percent": 45, "daylight_through_a_10_nm_film_percent": 18, "width_of_hyperbolic_range_eV": 0.0, "absorption_of_a_small_sphere_in_water_um2_per_um3": {"400 to 700 nm": 11, "700 to 1350 nm": 3.5}, "mean_interband_ε2_from_800_to_2500_nm": 30}, "ground_state": {"method": "r²SCAN", "program": "dft", "energy_above_hull_meV_per_atom": 17, "magnetic_order": "none"}, "notes_on_the_results": {"notes": ["The free electrons' plasma energy is 2.54 eV (3.2 along b, 2.2 at 6° from c and 2.0 nearly perpendicular to the bc plane). The plasmon is given for light polarised in the direction in which the crystal conducts best. That polarisation's ε₁ first rises through zero at 0.48 eV, but with an ε₂ of 43 that is too damped to count as a plasmon. The lowest zero that is sharp, or has little loss, is the plasmon at 11.02 eV.", "Up to 8 eV, the mean ε₂ of the transitions between bands has a local peak of 24 at 3.5 eV. For light polarised in the direction in which the crystal conducts best, the ε₂ of the transitions between bands is already over 1 at 0.3 eV, the lowest energy that is looked at, so no onset is given. A clear window, in which it stays under 1 just above the plasmon, is looked for only where the plasmon lies under 5 eV.", "At 633 nm, depending on the polarisation, the reflectance runs from 54 to 59%, a contrast of 5 points.", "Between 0.5 and 5 eV, a small sphere of it in water absorbs with its most prominent peak at 3.00 eV, where its cross-section for each volume is 17 μm² per μm³ and ε is 2.3 + 16i for the polarisation that absorbs most. By 5 eV that cross-section has risen further, to 66. The sphere's plasmon needs ε₁ near −3.5 and a small ε₂.", "From 2.20 eV to 2.54 eV, ε₁ is negative for one polarisation and positive for another, and that is the widest of several such stretches. But to count as hyperbolic it has to be larger in size than ε₂ in both, and no such range is 0.05 eV wide. Within that stretch it comes nearest at 2.40 eV, where ε is −1.9 + 21i at 39° from c and 9.4 + 25i at 46° from a."]}, "run_times": {"this_property": ["r²SCAN single point with independent-particle optics (7 atoms, 576 k-points, 115 bands, k·p interpolation between the k-points): 2.1 min on 4 vCPUs (AMD EPYC)."]}}